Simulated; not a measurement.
{"formula": "Sr4Zr4O11", "space_group": "Pm", "property": "refractive index and optical absorption", "method": {"name": "r²SCAN by independent particles, moved to HSE06's gap, without excitons, local fields, phonons or spin–orbit coupling", "program": "dft", "known_error": "In our tests on 54 crystals with direct gaps over 1.2 eV, it missed the refractive index measured below the gap by 3% on average, while Abbe numbers were about a quarter too high, and absorption near the edge was often only half the measured."}, "notes": ["Coordinates of k are in the reciprocal axes of the conventional cell."], "caution": "Some of these results are doubtful; see the notes after them.", "values": {"refractive_index_at_long_wavelengths": 2.38, "electronic_permittivity": 5.69, "refractive_index_at_589_nm": 2.16, "refractive_index_at_589_nm_by_polarisation": {"at 19° from c": 1.94, "at 19° from a": 2.01, "along b": 2.48}, "birefringence_at_long_wavelengths": 0.091, "birefringence_at_589_nm": 0.535, "abbe_number": null, "onset_of_direct_absorption_at_1_per_μm_eV": 0.85, "onset_above_band_gap_eV": 0.11, "onset_of_direct_absorption_at_10_per_μm_eV": 1.99, "direct_absorption_at_589_nm_per_μm": 11, "efficiency_of_an_ideal_solar_cell_0.5_μm_thick_by_direct_absorption_percent": 21.9}, "structure": {"cell": {"a": 5.8, "b": 8.219, "c": 5.841, "beta": 90.09}, "sites": [["Sr", "1a", 0, 0, 0], ["Sr", "1a", 0.4911, 0, 0.5046], ["Sr", "1b", 0.4974, 0.5, 0.4575], ["Sr", "1b", 0.9775, 0.5, 0.942], ["Zr", "2c", 0.4949, 0.2492, 0.9752], ["Zr", "2c", 0.9938, 0.2507, 0.4728], ["O", "1a", 0.5713, 0, 0.9492], ["O", "1a", 0.9277, 0, 0.4508], ["O", "1b", 0.0622, 0.5, 0.492], ["O", "2c", 0.2116, 0.2134, 0.7583], ["O", "2c", 0.2835, 0.2164, 0.2567], ["O", "2c", 0.7112, 0.2834, 0.6877], ["O", "2c", 0.7797, 0.2866, 0.1867]], "relaxed_in": "r²SCAN", "starting_structure": "a calculated one from the Open Quantum Materials Database"}, "ground_state": {"method": "r²SCAN", "program": "dft", "energy_above_hull_meV_per_atom": 57, "magnetic_order": "none"}, "notes_on_the_results": {"notes": ["Every transition is moved up by 0.51 eV, which makes the least direct gap 0.83 eV, as in HSE06. The band gap in HSE06 is 0.74 eV, and without phonons nothing is absorbed between the two.", "The transition across r²SCAN's least direct gap, at the zone-boundary point k = (0.5, 0.5, −0.5), is weak: its Kane energy 2|p|²/m is 0.41 eV, as a mean over polarisations. The first transition at that point whose mean Kane energy is 1 eV or more lies 2.87 eV higher.", "Some polarisation reaches 1 per μm at 0.83 eV, and at 1.14 eV all of them do, a spread of 0.31 eV. The first polarisation lies at 45° from c and the last along b, 90° apart.", "Up to 8 eV, the mean ε₂, smoothed, has peaks of 2.1 at 2.0 eV, 1.9 at 4.1 eV and 5.3 at 6.8 eV.", "Light of 589 nm lies above the direct gap, so the index there is the real part of a complex one, which we haven't tested and which can change fast with the wavelength. The mean index doesn't rise from 656 nm to 486, where it is 2.29 and 1.97, so it has no Abbe number.", "Sunlight (AM1.5G) offers 58.4 mA/cm² above the band gap of 0.74 eV, of which a film 500 nm thick on a mirror, with no reflection at its front, absorbs 52.0 by direct transitions. With only the radiative loss of a perfect absorber with that gap, a film's efficiency would be 21.9%. That is as uncertain as the absorption near the edge.", "The shift exceeds the gap that it corrects, so the strength of the absorption near the edge is uncertain.", "The onsets share the error of HSE06's gap. In our tests on 27 semiconductors to which it gave under 1 eV, HSE06 missed the measured gap by 0.2 eV on average.", "The remaining notes are on the crystal's structure and ground state.", "In r²SCAN, a gap as narrow as this crystal's is often half the real one, or less."]}, "run_times": {"this_property": ["HSE06 single point with band energies, 2 runs (19 atoms, 60 k-points): 42 s (bands at 2 k-points) and 65 s (bands at 5 k-points) on 16 vCPUs (AMD EPYC).", "r²SCAN single point with independent-particle optics, 2 runs (19 atoms, 108 k-points): 24 s (1 k-point for the optics, 63 empty bands) and 14 min (99 empty bands) on 16 vCPUs (AMD EPYC).", "Together these used 4.4 vCPU-hours."]}}